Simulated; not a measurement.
{"series": "Capture at the levels of v_N in cubic BN", "what_changes": "the charge", "about": "These values are gathered from the members' own records, and the series may have further members that aren't given here. A pair of members is compared in the methods that have both. The methods disagree on it if two put it in opposite orders, each by more than any stated margin, and it's otherwise too close to tell if one is within that margin. Signs are counted likewise. A percentage is null where the mean size is within the margin. Agreement between methods doesn't show that they're right.", "quantities": [{"quantity": "the level above the valence band, in eV", "methods_and_checks": ["DFT, in supercells of 120 to 224 sites, with the screened hybrid HSE06, r²SCAN with 1/ε∞ of exact exchange (DD-r²SCAN), the middle-range hybrid HISS and plain r²SCAN. Each has its own band edges and its own curves, along the line between the two charges' minima. A small v is a vacancy. HSE06's levels passed their lab check, missing 55 measured ones, mostly in Si, Ge and GaN, by 0.13 eV on average (10% of the gap), while HISS's and r²SCAN's failed it. HSE06's differences within a host missed by 0.14 eV, nearly their own mean size, its only three in oxides were about 0.4 eV too shallow, and no gate oxide or silicon nitride was checked."], "members": [{"member": "(+3/+2)", "note": "It's outside the gap in r²SCAN.", "HSE06": 0.49, "DD-r²SCAN": 0.88, "HISS": 1.02, "r²SCAN": -0.16}, {"member": "(+2/+1)", "HSE06": 0.64, "DD-r²SCAN": 1.14, "HISS": 1.21, "r²SCAN": 0.11}, {"member": "(+1/0)", "note": "Its own record has further notes.", "HSE06": 4.66, "DD-r²SCAN": 5.06, "HISS": 5.24, "r²SCAN": 3.98}, {"member": "(0/-1)", "note": "Its own record has further notes.", "HSE06": 4.71, "DD-r²SCAN": 5.22, "HISS": 5.22, "r²SCAN": 4.18}], "agreement": {"margin": 0.03, "all methods": {"on_each_member's_sign": {"agree": 3}, "on_each_pair's_order": {"agree": 5, "disagree": 0}}, "DD-r²SCAN against HSE06": {"on_each_member's_sign": {"agree": 4, "disagree": 0}, "on_each_pair's_order": {"agree": 6, "disagree": 0}, "mean_difference": 0.45, "mean_absolute_difference_as_percent_of_the_mean_size": 17.1, "mean_absolute_difference_in_changes_between_members_as_percent_of_their_mean_size": 2.8}, "HISS against HSE06": {"on_each_member's_sign": {"agree": 4, "disagree": 0}, "on_each_pair's_order": {"agree": 5, "disagree": 0}, "mean_difference": 0.547, "mean_absolute_difference_as_percent_of_the_mean_size": 20.9, "mean_absolute_difference_in_changes_between_members_as_percent_of_their_mean_size": 1.5}, "r²SCAN against HSE06": {"on_each_member's_sign": {"agree": 3}, "on_each_pair's_order": {"agree": 6, "disagree": 0}, "mean_difference": -0.598, "mean_absolute_difference_as_percent_of_the_mean_size": 22.8, "mean_absolute_difference_in_changes_between_members_as_percent_of_their_mean_size": 3.4}}}, {"quantity": "the mean of the two charges' relaxation energies, in eV", "methods_and_checks": ["DFT, in supercells of 120 to 224 sites, with the screened hybrid HSE06, r²SCAN with 1/ε∞ of exact exchange (DD-r²SCAN), the middle-range hybrid HISS and plain r²SCAN. Each has its own band edges and its own curves, along the line between the two charges' minima. A small v is a vacancy. These missed their lab check: 20 in HSE06, mostly in GaN, were too large by 0.17 eV on average (53% of their mean), as an offset and not a factor, though changes within a host were good to 28%."], "members": [{"member": "(+3/+2)", "HSE06": 0.92, "DD-r²SCAN": 0.96, "HISS": 0.99, "r²SCAN": 0.86}, {"member": "(+2/+1)", "HSE06": 1.06, "DD-r²SCAN": 1.08, "HISS": 1.13, "r²SCAN": 0.97}, {"member": "(+1/0)", "note": "Its own record has further notes.", "HSE06": 0.89, "DD-r²SCAN": 0.91, "HISS": 0.94, "r²SCAN": 0.86}, {"member": "(0/-1)", "note": "Its own record has further notes.", "HSE06": 1.53, "DD-r²SCAN": 1.64, "HISS": 1.69, "r²SCAN": 1.53}], "agreement": {"margin": 0.03, "all methods": {"on_each_member's_sign": {"agree": 4, "disagree": 0}, "on_each_pair's_order": {"agree": 5, "disagree": 0}}, "DD-r²SCAN against HSE06": {"on_each_member's_sign": {"agree": 4, "disagree": 0}, "on_each_pair's_order": {"agree": 5, "disagree": 0}, "mean_difference": 0.0475, "mean_absolute_difference_as_percent_of_the_mean_size": 4.3, "mean_absolute_difference_in_changes_between_members_as_percent_of_their_mean_size": 14.1}, "HISS against HSE06": {"on_each_member's_sign": {"agree": 4, "disagree": 0}, "on_each_pair's_order": {"agree": 5, "disagree": 0}, "mean_difference": 0.0875, "mean_absolute_difference_as_percent_of_the_mean_size": 8.0, "mean_absolute_difference_in_changes_between_members_as_percent_of_their_mean_size": 16.0}, "r²SCAN against HSE06": {"on_each_member's_sign": {"agree": 4, "disagree": 0}, "on_each_pair's_order": {"agree": 5, "disagree": 0}, "mean_difference": -0.045, "mean_absolute_difference_as_percent_of_the_mean_size": 4.1, "mean_absolute_difference_in_changes_between_members_as_percent_of_their_mean_size": 14.6}}}, {"quantity": "the classical barrier to capturing an electron, in eV, where the level is in the gap and the curves give one under 2.5", "methods_and_checks": ["DFT, in supercells of 120 to 224 sites, with the screened hybrid HSE06, r²SCAN with 1/ε∞ of exact exchange (DD-r²SCAN), the middle-range hybrid HISS and plain r²SCAN. Each has its own band edges and its own curves, along the line between the two charges' minima. A small v is a vacancy. These missed their lab check: half of 16 in HSE06 were 0.12 to 2.3 eV where the measured activation energy is under 0.09, so a high one doesn't show that the real capture is slow."], "members": [{"member": "(+3/+2)", "note": "HSE06's is over 2.5."}, {"member": "(+2/+1)", "note": "HSE06's is over 2.5."}, {"member": "(+1/0)", "note": "Its own record has further notes. HSE06's and r²SCAN's rest on an extended curve.", "HSE06": 0.05, "r²SCAN": 0.03}, {"member": "(0/-1)", "note": "Its own record has further notes.", "HSE06": 0.02, "DD-r²SCAN": 0.0, "HISS": 0.0, "r²SCAN": 0.07}], "agreement": {"margin": 0.03, "all methods": {"on_each_member's_sign": {"agree": 0, "disagree": 0}, "on_each_pair's_order": {"agree": 0, "disagree": 0}}, "r²SCAN against HSE06": {"on_each_member's_sign": {"agree": 0, "disagree": 0}, "on_each_pair's_order": {"agree": 0, "disagree": 0}, "mean_difference": 0.015, "mean_absolute_difference_as_percent_of_the_mean_size": 100.0, "mean_absolute_difference_in_changes_between_members_as_percent_of_their_mean_size": 233.3}}}, {"quantity": "the classical barrier to capturing a hole, in eV, where the level is in the gap and the curves give one under 2.5", "methods_and_checks": ["DFT, in supercells of 120 to 224 sites, with the screened hybrid HSE06, r²SCAN with 1/ε∞ of exact exchange (DD-r²SCAN), the middle-range hybrid HISS and plain r²SCAN. Each has its own band edges and its own curves, along the line between the two charges' minima. A small v is a vacancy. These missed their lab check: half of 16 in HSE06 were 0.12 to 2.3 eV where the measured activation energy is under 0.09, so a high one doesn't show that the real capture is slow."], "members": [{"member": "(+3/+2)", "HSE06": 0.05, "DD-r²SCAN": 0.0, "HISS": 0.0}, {"member": "(+2/+1)", "HSE06": 0.05, "DD-r²SCAN": 0.0, "HISS": 0.0}, {"member": "(+1/0)", "note": "Its own record has further notes. r²SCAN's rests on an extended curve."}, {"member": "(0/-1)", "note": "Its own record has further notes. HISS's and r²SCAN's rest on an extended curve."}]}]}